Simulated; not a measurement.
{"material": "Fe(110) on Mg-ended KMgF₃(001) (cubic perovskite structure)", "family": "metal films on oxides and halides", "design": {"metal": "Fe(110)", "substrate": "KMgF3(001):Mg"}, "interface": "Fe(110) on Mg-ended KMgF₃(001) (cubic perovskite structure)", "metal_structure": "bcc", "model": "A clean film on a clean face, at 0 K. It is strained to a common cell with at least six of its atoms to a layer, and never to a smaller one or a multiple of that, even where the two lattices match, so it usually meets the face at many different sites. The work of adhesion is the work to part them, or twice the metal's surface energy if that is less. The contact angle follows from it by the Young–Dupré equation.", "method": "r²SCAN+rVV10 with PAW at 450 eV, in the DFT code. The learned potential PET-MAD searched for the face's reconstruction and the film's placing, and DFT relaxed the lowest that it found, with the ceramic's lower half held and the film's outer layers rigid. There is no dipole correction. Each material's crystal and surface energy, and an insulator's band edges, were calculated once beforehand, and aren't among this design's timed runs.", "check_against_measurements": {"summary": "The work of adhesion was compared with published wetting, mostly read at second hand (Harding 1970, Ogino 1973, Li 1992, Gladkikh 2015, and others). Nearly all is of liquid drops, whose works were divided by 0.78, the median ratio of the liquids' measured tensions to the calculated surface energies. On 46 pairs, changes were 0.73 J/m² off, against 0.84 for predicting none, but changes of substrate alone were no better than predicting none, and Fe, Co and Ni on silica came out about 1 J/m² too low. So the least change is supported only for a change of metal. A single contact angle, fitted to all pairs, does better, at 0.60. Pairs that reacted in the laboratory were left out, though some are allowed here, such as Ti on MgO. The angle was not scored, and the height and the barrier are unchecked. Three pairs that were found later, on Y₂O₃ and BaTiO₃, were missed by 0.4 to 0.6 J/m², and leave those figures nearly as they are. Only 16 of the listed crystals were compared, so the rest are unchecked, as are films of Sb, Bi and compounds.", "properties": {"work of adhesion": {"bar": "missed, with an error in a change of 0.73 J/m² where at most 0.45 was allowed, and 73% of signs right where 80% were needed", "least_change_taken_as_resolved": "0.8 J/m²"}}, "failed": {"a work of adhesion's change between two substrates": "an error in a change of 0.68 J/m², against a bar of 0.45 and 0.60 for predicting no change"}}, "warnings": ["This face's ending names its highest atoms, or an ionic crystal's highest cation, which needn't make up its whole outer plane.", "PET-MAD has no spin and distorts iron films, so this placing is little better than random. A defect left in the film can lower the work by about 0.25 J/m².", "The pair was screened for reactions by a potential with no spin, which can miss this metal's."], "work_of_adhesion_J_per_m2": 0.6, "work_to_part_J_per_m2": 0.6, "work_to_part_before_sides_relax_J_per_m2": 0.72, "work_to_part_by_PET_MAD_J_per_m2": 0.47, "given_back_as_sides_relax_J_per_m2": {"film": 0.07, "ceramic": 0.05}, "contact_angle_degrees": 142, "metal_surface_energy_J_per_m2": 2.84, "ceramic_surface_energy_mean_of_both_faces_J_per_m2": 0.71, "first_layer_above_highest_ceramic_atom_angstrom": 2.5, "first_layer_to_nearest_ceramic_atom": {"Fe–K": {"least_angstrom": 4.7, "mean_angstrom": 4.91, "film_atoms": 8, "film_atoms_near_the_least": 6, "near_means_within_angstrom": 0.35}, "Fe–F": {"least_angstrom": 2.34, "mean_angstrom": 2.9, "film_atoms": 8, "film_atoms_near_the_least": 2, "near_means_within_angstrom": 0.35}, "Fe–Mg": {"least_angstrom": 2.93, "mean_angstrom": 3.15, "film_atoms": 8, "film_atoms_near_the_least": 6, "near_means_within_angstrom": 0.35}}, "in_the_top_angstrom_of_a_cell_of_the_bare_face": "2 F and 1 Mg", "area_angstrom2": 47.1, "film_principal_strains": [0.041, -0.0186], "angle_as_laid_between_film_shortest_in_plane_bond_and_face_shortest_repeat_degrees": 11.3, "k_mesh": [5, 3, 1], "electron_barrier_with_HSE06_edges_eV": 4.33, "ceramic_HSE06_gap_on_its_mesh_eV": 9.72, "barrier_range_over_the_middle_atoms_eV": 0.15, "barrier_definition": "The bulk's HSE06 conduction edge, lined up on the electrostatic potential at the slab's middle atoms, less the slab's r²SCAN+rVV10 Fermi level. The range is the span of those atoms' line-ups. That span is between single sites of a thin, relaxed slab, and isn't the mean's error. In 173 test designs the innermost atoms alone moved the mean by at most about 0.25 eV.", "bulk_HSE06_and_r2SCAN_edges_seconds_on_16_CPUs": 21, "crystals": ["KMgF₃ is indexed in Pm-3m, with a = 3.962 Å, as DFT relaxed it. It started from the Crystallography Open Database's entry 9006966, which PET-MAD relaxed first."], "structure_relaxed_by_PET_MAD": {"cell_angstrom": [[3.962, 3.962, 0.0], [-7.924, 3.962, 0.0], [0.0, 0.0, 29.025]], "elements": ["K", "K", "K", "F", "F", "F", "Mg", "Mg", "Mg", "F", "F", "F", "F", "F", "F", "K", "K", "K", "F", "F", "F", "Mg", "Mg", "Mg", "F", "F", "F", "F", "F", "F", "K", "K", "K", "F", "F", "F", "Mg", "Mg", "Mg", "F", "F", "F", "F", "F", "F", "Fe", "Fe", "Fe", "Fe", "Fe", "Fe", "Fe", "Fe", "Fe", "Fe", "Fe", "Fe", "Fe", "Fe", "Fe", "Fe", "Fe", "Fe", "Fe", "Fe", "Fe", "Fe", "Fe", "Fe", "Fe", "Fe", "Fe", "Fe", "Fe", "Fe", "Fe", "Fe"], "positions_angstrom": [[-3.962, 3.962, 5.567], [-7.924, 3.962, 5.567], [0.0, 3.962, 5.567], [-1.981, 5.943, 5.5], [1.981, 1.981, 5.5], [-1.981, 1.981, 5.5], [-1.981, 5.943, 7.466], [1.981, 1.981, 7.466], [-1.981, 1.981, 7.466], [-3.962, 5.943, 7.494], [0.0, 1.981, 7.494], [-3.962, 1.981, 7.494], [-1.981, 3.962, 7.494], [-5.943, 3.962, 7.494], [1.981, 3.962, 7.494], [-3.962, 3.962, 9.465], [0.0, 0.0, 9.465], [0.0, 3.962, 9.465], [-1.981, 5.943, 9.465], [1.981, 1.981, 9.465], [-1.981, 1.981, 9.465], [-1.988, 5.94, 11.441], [1.99, 1.965, 11.442], [-1.971, 1.983, 11.442], [-3.965, 5.937, 11.465], [0.013, 1.967, 11.467], [-3.961, 1.971, 11.514], [-1.982, 3.965, 11.464], [-5.936, 3.948, 11.472], [1.982, 3.955, 11.515], [-3.95, 3.934, 13.42], [-0.007, -0.006, 13.421], [0.003, 3.938, 13.384], [-2.076, 5.949, 13.49], [2.019, 1.878, 13.487], [-1.892, 2.071, 13.462], [-1.923, 5.956, 15.443], [2.012, 2.022, 15.446], [-2.039, 1.905, 15.415], [-3.861, 6.235, 15.642], [-0.003, 1.734, 15.572], [-3.986, 1.871, 15.206], [-2.22, 3.928, 15.632], [-5.636, 4.035, 15.638], [1.893, 3.926, 15.199], [-1.6, 8.248, 17.825], [1.129, 7.978, 17.81], [0.394, 10.375, 17.781], [3.994, 5.14, 17.773], [3.596, 7.541, 17.945], [-0.867, 5.882, 18.034], [5.923, 6.818, 18.1], [1.428, 5.266, 18.119], [-2.127, 6.913, 19.651], [0.506, 6.638, 19.692], [-0.08, 9.004, 19.602], [3.483, 3.652, 19.636], [2.979, 6.044, 19.665], [2.342, 8.423, 19.685], [5.31, 5.361, 19.672], [4.779, 7.882, 19.799], [-1.566, 8.461, 21.507], [0.91, 7.966, 21.507], [0.415, 10.442, 21.507], [3.882, 4.994, 21.507], [3.386, 7.471, 21.507], [-1.071, 5.985, 21.507], [5.863, 6.976, 21.507], [1.405, 5.49, 21.507], [-2.557, 7.471, 23.525], [-0.08, 6.976, 23.525], [-0.576, 9.452, 23.525], [2.891, 4.004, 23.525], [2.396, 6.48, 23.525], [1.9, 8.957, 23.525], [4.872, 5.985, 23.525], [4.377, 8.461, 23.525]]}, "structure_relaxed_by_DFT": {"cell_angstrom": [[3.962, 3.962, 0.0], [-7.924, 3.962, 0.0], [0.0, 0.0, 29.025]], "elements": ["K", "K", "K", "F", "F", "F", "Mg", "Mg", "Mg", "F", "F", "F", "F", "F", "F", "K", "K", "K", "F", "F", "F", "Mg", "Mg", "Mg", "F", "F", "F", "F", "F", "F", "K", "K", "K", "F", "F", "F", "Mg", "Mg", "Mg", "F", "F", "F", "F", "F", "F", "Fe", "Fe", "Fe", "Fe", "Fe", "Fe", "Fe", "Fe", "Fe", "Fe", "Fe", "Fe", "Fe", "Fe", "Fe", "Fe", "Fe", "Fe", "Fe", "Fe", "Fe", "Fe", "Fe", "Fe", "Fe", "Fe", "Fe", "Fe", "Fe", "Fe", "Fe", "Fe"], "positions_angstrom": [[-3.962, 3.962, 5.567], [-7.924, 3.962, 5.567], [0.0, 3.962, 5.567], [-1.981, 5.943, 5.5], [1.981, 1.981, 5.5], [-1.981, 1.981, 5.5], [-1.981, 5.943, 7.466], [1.981, 1.981, 7.466], [-1.981, 1.981, 7.466], [-3.962, 5.943, 7.494], [0.0, 1.981, 7.494], [-3.962, 1.981, 7.494], [-1.981, 3.962, 7.494], [-5.943, 3.962, 7.494], [1.981, 3.962, 7.494], [-3.962, 3.962, 9.465], [0.0, 0.0, 9.465], [0.0, 3.962, 9.465], [-1.981, 5.943, 9.465], [1.981, 1.981, 9.465], [-1.981, 1.981, 9.465], [-1.972, 5.957, 11.435], [1.998, 1.986, 11.435], [-1.968, 1.991, 11.426], [-3.95, 5.954, 11.449], [0.02, 1.988, 11.454], [-3.954, 1.991, 11.466], [-1.97, 3.978, 11.457], [-5.928, 3.972, 11.449], [1.995, 3.966, 11.464], [-3.932, 3.976, 13.426], [0.016, 0.025, 13.426], [0.025, 3.977, 13.432], [-2.008, 6.017, 13.435], [2.053, 1.952, 13.44], [-1.947, 2.001, 13.386], [-1.921, 5.954, 15.381], [1.999, 2.035, 15.39], [-1.945, 2.011, 15.328], [-3.907, 6.027, 15.559], [0.028, 1.997, 15.333], [-3.925, 1.986, 15.345], [-1.97, 3.985, 15.325], [-5.845, 4.007, 15.569], [1.998, 3.995, 15.358], [-1.732, 8.099, 17.902], [0.767, 7.594, 18.059], [0.234, 10.072, 17.901], [3.706, 4.657, 18.088], [3.213, 7.106, 18.049], [-1.232, 5.62, 18.216], [5.691, 6.613, 18.245], [1.22, 5.113, 18.091], [-2.752, 7.147, 20.03], [-0.284, 6.673, 20.092], [-0.782, 9.138, 20.03], [2.704, 3.69, 20.104], [2.188, 6.161, 20.063], [1.677, 8.637, 20.09], [4.662, 5.645, 20.106], [4.175, 8.139, 20.086], [-1.795, 8.171, 22.104], [0.682, 7.676, 22.104], [0.186, 10.152, 22.104], [3.653, 4.704, 22.104], [3.158, 7.181, 22.104], [-1.299, 5.695, 22.104], [5.634, 6.686, 22.104], [1.177, 5.2, 22.104], [-2.785, 7.181, 24.123], [-0.309, 6.686, 24.123], [-0.804, 9.162, 24.123], [2.663, 3.714, 24.123], [2.168, 6.19, 24.123], [1.672, 8.667, 24.123], [4.644, 5.695, 24.123], [4.148, 8.171, 24.123]]}, "run_times": ["search of a film's placings with PET-MAD (77 atoms): 120 s on 16 vCPUs (AMD EPYC).", "r²SCAN+rVV10 relaxation of a slab, 6 runs (32 to 77 atoms): 39 to 1,353 s each on 16 vCPUs (AMD EPYC, Intel Xeon).", "r²SCAN+rVV10 levels of a slab (77 atoms): 117 s on 16 vCPUs (AMD EPYC)."]}